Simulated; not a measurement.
{"formula": "SrO", "space_group": "Fm-3m", "property": "the optical frequencies, with the atoms that move in each", "method": {"name": "lattice dynamics at Γ, starting from the crystal as relaxed in r²SCAN+D4", "program": "our DFT code", "run_in": "r²SCAN+D4", "as_run": ["Our DFT code calculated the vibrations at Γ from displacements in r²SCAN+D4, for the relaxed crystal."], "in_general": "The harmonic frequencies at the zone centre of the primitive cell are calculated in the ground state's own method and magnetic order, for a metal or an insulator. They leave out the longitudinal shift, anharmonicity and the rest of the zone, so they can't show that a crystal is stable. Against 15 or more crystals' measurements, r²SCAN's and HSE06's highest frequency was typically 2 or 3% off, more if soft. Our DFT code gives the force constants, or VASP the forces on displaced atoms, from which our own scripts take them. The scripts impose the crystal's symmetry and the acoustic sum rule, and find the modes."}, "notes": ["Our DFT code calculated the vibrations at Γ from displacements in r²SCAN+D4, for the relaxed crystal."], "structure": {"cell": {"a": 5.149}, "sites": [["Sr", "4a", 0, 0, 0], ["O", "4b", 0.5, 0.5, 0.5]], "relaxed_in": "r²SCAN+D4", "starting_structure": "a measured one from the Crystallography Open Database"}, "values": {"lowest_optical_vibration_at_Γ_in_cm⁻¹": 217, "highest_vibration_at_Γ_without_the_longitudinal_shift_in_cm⁻¹": 217}, "notes_on_the_results": {"notes": ["Optical vibrations at Γ in cm⁻¹: 217 (×3). Its kinetic energy is 85% O and 15% Sr. In a polar crystal these are the transverse frequencies.", "Each element's frequency in cm⁻¹, if one of its atoms moved in every primitive cell, all in step, with the other atoms held, as a root mean square over sites and directions: Sr 85 and O 200. That leaves out the forces between an atom and its own copies, the nearest 3.6 Å away, so an atom that moved alone could be far faster. The root mean square of all the frequencies at Γ, with the three acoustic ones as zero, is 154 cm⁻¹."]}, "run_times": {"this_calculation": ["Our DFT code, r²SCAN+D4 finite-difference Γ-point phonons with their ground state (2 atoms, 7×7×7 k-mesh): 6 s on 4 vCPUs (Intel Xeon)."]}}